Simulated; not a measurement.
{"material": "amorphous Ge₁₇In₁₁Te₄₆Se₂₆", "family": "selector and phase-change alloys", "design": {"base": "Te", "second": "Se", "second_percent": 26, "third": "Ge", "third_percent": 17, "fourth": "In", "fourth_percent": 11}, "nominal_atomic_percent": {"Ge": 17.0, "In": 11.0, "Se": 26.0, "Te": 46.0}, "method": "One cell of this glass, which learned potentials quenched from the melt and DFT then relaxed. One cell's values scatter about the glass's. The melts were cooled under a load, which was chosen to bring six trial glasses near their measured densities. So fast a quench leaves more disorder than a real glass has, and the composition may really crystallise or unmix. VASP then calculated the cells in r²SCAN+rVV10 at one k-point, without spin. A cell counts as relaxed if no force is over 0.15 eV/Å. A learned potential proposes how the ions follow a strain or a field, and directions in which it slides are pinned. That can leave one cell's modulus a fifth too high. The moduli are Voigt's averages, an upper bound. Neighbours are counted within 0.4 Å of the sum of their covalent radii but not across four-membered rings, and their means are over the atoms. The mean bond length averages each kind of bond's median. The formation energy is from the elements' crystals and molecules, whose runs had their own cutoff and k-meshes, with no correction. The electrons' responses are plain r²SCAN's. The spectrum is of independent electrons on a finer mesh, with the empty bands raised by HSE06's shift. Tauc's line is fitted where α is 100,000 to 400,000 per cm. The index is at 1550 nm, from that spectrum alone. The index leaves out the defects' absorption, below the Tauc gap or under 0.25 eV in r²SCAN. A nearly gapless cell's index can be a fifth from the others'.", "check_against_measurements": {"summary": "Against measurements on chalcogenide films and glasses, this method's mean error, and its root-mean-square error in a change, were: density 3% low and 4% (32 cases, and 1 with no value); Young's modulus 14% low and 20% (32 cases); index 7% high and 11% (18 cases); dielectric constant κ 4% high and 24% (8 cases, and 2 with no value); Tauc gap 22% low and 29% (27 cases). Over amorphous materials of all sorts, they were 1% high and 2% for 50 bond lengths, and 1% high and 13% for 53 coordination numbers. Between like materials the Tauc gap did no better than predicting no change. There were too few cases to judge dielectric constant κ. No formation energy or thermal conductivity was compared.", "properties": {"density": {"bar": "met", "least_change_taken_as_resolved": "10%"}, "Young's modulus": {"bar": "missed, with an error in a change of 20%, against a bar of 13% and 44% for predicting no change", "least_change_taken_as_resolved": "22%"}, "refractive index": {"bar": "missed, with an error in a change of 11%, against a bar of 3.5% and 22% for predicting no change", "least_change_taken_as_resolved": "13%"}, "mean bond length": {"bar": "missed, with an error in a change of 2.7% among films, against a bar of 2% and 22% for predicting no change", "least_change_taken_as_resolved": "4%"}, "mean coordination number": {"bar": "missed, with an error in a change of 13% (15% among films), against a bar of 10% and 69% for predicting no change", "least_change_taken_as_resolved": "17%"}}, "failed": {"Tauc gap, between like materials": "an error in a change of 29%, against a bar of 9% and 24% for predicting no change"}}, "atoms_in_the_cell": {"Ge": 17, "In": 10, "Se": 26, "Te": 45}, "density_g_per_cm3": 5.203, "youngs_modulus_gpa": 17.229, "mean_coordination": 2.694, "mean_bond_length_angstrom": 2.647, "formation_energy_ev_per_atom": -0.118, "static_dielectric_constant": 22.436, "refractive_index": 3.65, "tauc_gap_ev": 0.863, "bulk_modulus_gpa": 14.676, "shear_modulus_gpa": 6.605, "electronic_dielectric_constant": 11.664, "hse06_gap_between_levels_at_gamma_ev": 0.866, "failures": [], "structure_from_the_learned_potential": {"cubic_cell_side_angstrom": 14.674, "positions_angstrom": {"Ge": [[12.594, 2.759, 12.155], [2.608, 6.421, 0.029], [12.968, 5.055, 8.859], [11.617, 7.053, 8.333], [2.583, 10.526, 3.929], [0.473, 5.19, 5.7], [3.543, 5.732, 3.502], [4.192, 7.432, 11.614], [12.862, 9.723, 12.43], [13.872, 14.209, 4.456], [13.137, 2.276, 6.586], [6.411, 9.238, 12.997], [6.951, 3.088, 6.667], [5.204, 12.86, 12.182], [1.115, 0.561, 12.462], [6.033, 5.153, 0.129], [4.769, 1.906, 11.815]], "In": [[1.109, 13.488, 1.314], [6.522, 0.575, 14.536], [7.367, 5.433, 4.091], [11.052, 6.391, 12.178], [6.308, 10.105, 3.703], [11.139, 11.394, 8.059], [12.026, 8.593, 5.227], [8.682, 8.371, 6.463], [14.355, 6.585, 2.178], [4.8, 12.96, 2.53]], "Se": [[9.964, 7.321, 9.976], [0.042, 7.349, 4.713], [12.92, 8.969, 7.754], [13.331, 3.92, 4.864], [4.707, 7.149, 0.741], [11.703, 3.117, 8.318], [7.88, 8.064, 3.999], [5.949, 12.693, 14.658], [10.066, 10.557, 5.861], [1.025, 2.202, 14.199], [4.032, 9.569, 12.695], [6.906, 8.618, 8.25], [10.284, 2.438, 11.828], [11.904, 6.034, 1.99], [6.541, 5.39, 6.563], [11.954, 0.476, 5.559], [6.624, 0.346, 11.844], [3.096, 0.184, 2.2], [11.661, 8.253, 13.826], [13.265, 12.941, 7.872], [10.543, 6.487, 6.283], [0.514, 5.279, 8.108], [2.65, 4.388, 5.452], [2.767, 5.685, 12.432], [2.718, 1.205, 10.803], [4.156, 10.299, 2.134]], "Te": [[8.354, 6.522, 0.801], [3.436, 12.587, 5.305], [0.498, 8.553, 11.853], [7.707, 9.227, 0.604], [13.77, 0.887, 10.836], [4.201, 2.179, 14.298], [9.499, 4.488, 13.426], [2.273, 11.204, 8.96], [13.118, 11.914, 13.901], [5.017, 10.453, 6.311], [7.738, 11.071, 9.02], [14.111, 11.733, 5.384], [13.172, 2.753, 14.653], [1.602, 12.786, 13.282], [3.77, 7.413, 9.056], [10.939, 11.721, 2.839], [10.382, 11.855, 0.172], [13.308, 14.568, 1.975], [11.588, 8.703, 2.461], [13.543, 5.119, 11.433], [0.91, 8.373, 0.337], [10.095, 14.64, 13.889], [5.505, 3.93, 2.708], [14.612, 12.191, 9.954], [1.26, 8.567, 8.933], [8.797, 1.286, 1.247], [8.831, 2.068, 5.202], [0.339, 10.958, 2.717], [5.35, 13.278, 8.832], [10.852, 10.318, 10.75], [9.853, 4.178, 3.702], [3.965, 0.903, 7.992], [1.725, 4.606, 1.731], [7.469, 12.637, 3.379], [7.535, 11.4, 11.961], [2.918, 8.587, 5.611], [7.654, 2.548, 9.107], [5.616, 3.916, 10.345], [1.416, 0.87, 4.901], [9.557, 13.663, 9.093], [6.709, 6.881, 11.896], [7.055, 12.931, 6.544], [11.341, 13.078, 11.205], [5.12, 1.503, 5.611], [0.701, 1.367, 7.526]]}}, "structure_relaxed_by_dft": {"cubic_cell_side_angstrom": 14.81, "positions_angstrom": {"Ge": [[12.714, 2.755, 12.155], [2.695, 6.473, 0.097], [13.123, 5.121, 8.865], [11.795, 7.153, 8.36], [2.572, 10.665, 4.03], [0.536, 5.24, 5.732], [3.609, 5.781, 3.565], [4.256, 7.444, 11.776], [13.025, 9.779, 12.425], [13.971, 14.417, 4.453], [13.261, 2.336, 6.594], [6.574, 9.262, 13.054], [7.037, 3.214, 6.723], [5.357, 12.966, 12.477], [1.149, 0.571, 12.596], [6.064, 5.158, 0.154], [4.818, 1.888, 11.97]], "In": [[1.192, 13.651, 1.356], [6.544, 0.589, 14.766], [7.487, 5.494, 3.951], [11.19, 6.417, 12.237], [6.339, 10.19, 3.955], [11.133, 11.489, 8.143], [12.0, 8.773, 5.272], [8.671, 8.264, 6.555], [14.555, 6.637, 2.227], [4.892, 13.017, 2.641]], "Se": [[10.146, 7.452, 10.023], [0.052, 7.39, 4.779], [13.044, 9.103, 7.76], [13.481, 4.024, 4.913], [4.801, 7.202, 0.793], [11.834, 3.175, 8.348], [7.966, 8.157, 4.006], [6.062, 12.823, 0.096], [9.996, 10.551, 5.995], [0.952, 2.296, 14.259], [4.181, 9.597, 12.798], [6.831, 8.739, 8.285], [10.405, 2.54, 11.753], [12.074, 6.116, 2.041], [6.638, 5.514, 6.471], [12.037, 0.586, 5.503], [6.728, 0.369, 12.059], [3.222, 0.153, 2.273], [11.981, 8.243, 13.879], [13.263, 13.084, 7.901], [10.697, 6.544, 6.322], [0.549, 5.288, 8.137], [2.723, 4.415, 5.506], [2.824, 5.71, 12.63], [2.794, 1.107, 10.921], [4.225, 10.358, 2.295]], "Te": [[8.441, 6.519, 0.738], [3.458, 12.713, 5.431], [0.534, 8.546, 11.86], [7.784, 9.217, 0.573], [13.947, 0.857, 10.913], [4.191, 2.162, 14.448], [9.63, 4.448, 13.436], [2.316, 11.435, 9.091], [13.301, 11.951, 13.924], [4.973, 10.542, 6.504], [7.631, 11.135, 9.132], [14.164, 11.902, 5.373], [13.228, 2.762, 14.675], [1.671, 12.95, 13.458], [3.681, 7.396, 9.238], [11.141, 11.87, 2.792], [10.518, 11.86, 0.172], [13.53, 14.799, 1.94], [11.734, 8.747, 2.492], [13.66, 5.139, 11.447], [0.991, 8.42, 0.377], [10.087, 14.606, 14.058], [5.536, 3.941, 2.705], [14.686, 12.33, 9.941], [1.259, 8.756, 9.038], [8.907, 1.301, 1.232], [8.789, 2.093, 5.145], [0.346, 11.119, 2.748], [5.212, 13.597, 9.014], [10.903, 10.426, 10.871], [9.975, 4.185, 3.792], [3.914, 1.038, 7.979], [1.78, 4.644, 1.775], [7.547, 12.679, 3.562], [7.693, 11.473, 12.154], [2.859, 8.687, 5.706], [7.686, 2.774, 9.207], [5.558, 3.953, 10.471], [1.377, 0.906, 4.928], [9.594, 13.766, 9.202], [6.787, 6.835, 12.018], [6.876, 13.154, 6.769], [11.404, 13.187, 11.294], [5.302, 1.537, 5.699], [0.666, 1.384, 7.547]]}}, "run_times": ["melt and quench on a learned NEP in LAMMPS, and an anneal on PET-MAD-S 1.6, 6 runs (98 to 102 atoms): 1,109 to 1,577 s each on 4 vCPUs (AMD EPYC).", "r²SCAN+rVV10 relaxation in VASP, 6 runs (98 to 102 atoms): 630 to 1,327 s each on 16 vCPUs (AMD EPYC, Intel Xeon).", "r²SCAN response to a field in VASP, 4 runs (98 to 102 atoms): 2,803 to 3,778 s each on 16 vCPUs (AMD EPYC, Intel Xeon).", "r²SCAN+rVV10 elastic constants in VASP, 6 runs (98 to 102 atoms): 1,057 to 4,862 s each on 16 vCPUs (AMD EPYC).", "HSE06 levels in VASP, 4 runs (98 to 102 atoms): 203 to 304 s each on 16 vCPUs (AMD EPYC, Intel Xeon).", "r²SCAN optical spectrum in VASP, 4 runs (98 to 102 atoms): 518 to 1,198 s each on 16 vCPUs (AMD EPYC, Intel Xeon).", "r²SCAN+rVV10 force constants in VASP, 3 runs (98 to 102 atoms): 939 to 1,579 s each on 16 vCPUs (AMD EPYC)."]}